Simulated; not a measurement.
{"formula": "BiIn3Te4", "space_group": "I4/mmm", "property": "band gap", "method": {"name": "HSE06, without phonons or spin–orbit coupling", "program": "dft", "known_error": "In our tests HSE06 closed several narrow gaps, of up to 0.3 eV, and an optical one of 0.75 eV. A zero can also be false where the real crystal has a lower symmetry."}, "notes": ["The calculation keeps the crystal's symmetry, so it could miss a gap that needs orbitals or charges to order, or atoms to pair."], "structure": {"cell": {"a": 6.297, "c": 12.495}, "sites": [["Bi", "2a", 0, 0, 0], ["In", "2b", 0, 0, 0.5], ["In", "4d", 0, 0.5, 0.25], ["Te", "4c", 0, 0.5, 0], ["Te", "4e", 0, 0, 0.2505]], "relaxed_in": "r²SCAN+rVV10", "starting_structure": "a calculated one from the Alexandria database"}, "values": {"band_gap_eV": 0.0, "band_gap_with_spin_orbit_eV": null}, "ground_state": {"method": "r²SCAN+rVV10", "program": "dft", "energy_above_hull_meV_per_atom": 65, "band_gap_eV": 0.0, "band_gap_with_spin_orbit_eV": 0.0, "magnetic_order": "none"}, "notes_on_the_results": {"notes": ["HSE06 with spin–orbit coupling wasn't run, since so plain a metal would have no gap with it either."]}, "run_times": {"this_property": ["HSE06 single point with band energies (8 atoms, 75 k-points, bands at 8 k-points): 1.9 min on 16 vCPUs (AMD EPYC)."]}}